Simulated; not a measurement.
{"formula": "Ba2YGaTe5", "space_group": "Cmc2_1", "property": "relaxed structure and ground state", "method": {"name": "HSEsol", "program": "dft", "in_general": "The crystal is relaxed with density functional theory in a plane-wave PAW code, using HSEsol, a hybrid of PBEsol with a quarter of exact exchange at short range, with spin. DFT starts from a learned potential's guess (PET-MAD or PET-OMat) where that lies near the starting structure, and from the starting structure too where the guess goes far. A few collinear magnetic orders are tried wherever a moment survives, and the relaxation keeps the starting symmetry unless such an order lowers it. All this is at 0 K, for perfectly ordered crystals, without zero-point energy, spin–orbit coupling, a Hubbard U or long-range dispersion forces. Here r²SCAN relaxes each crystal first and searches its magnetic orders. HSEsol then relaxes it again on a coarser k-mesh, and its energy is corrected to the usual mesh by the change that r²SCAN shows between the two. In HSE06, where we tested it, that leaves an error of about 2 meV per atom in an insulator, and up to 20 in a metal. Where both functionals give a crystal no moments and a gap of over 0.15 eV, and r²SCAN shows that the coarser mesh displaces its structure, that is corrected in the same way.", "caveats": ["Spin–orbit coupling, which is left out, may narrow this gap. In our tests on 257 tellurides, pooled over methods from PBE and r²SCAN to hybrids and G₀W₀, it took 0.2 eV off the gap in the median, and up to 0.6.", "HSEsol keeps HSE06's screening length, which HSE06's authors chose partly by its agreement with 13 solids' measured band gaps, and this crystal may have been among them."]}, "structure": {"cell": {"a": 4.431, "b": 20.061, "c": 13.988}, "sites": [["Ba", "4a", 0, 0.1207, 0], ["Ba", "4a", 0, 0.127, 0.3629], ["Y", "4a", 0, 0.2053, 0.6627], ["Ga", "4a", 0, 0.4396, 0.2569], ["Te", "4a", 0, 0.0463, 0.6482], ["Te", "4a", 0, 0.2952, 0.017], ["Te", "4a", 0, 0.3128, 0.3171], ["Te", "4a", 0, 0.3529, 0.6801], ["Te", "4a", 0, 0.4989, 0.9174]], "relaxed_in": "HSEsol", "starting_structure": "a measured one from the Crystallography Open Database", "before_relaxation": {"space_group": "Cmc2_1", "cell": {"a": 4.441, "b": 20.035, "c": 14.053}, "sites": [["Ba", "4a", 0, 0.1209, 0], ["Ba", "4a", 0, 0.1275, 0.3618], ["Y", "4a", 0, 0.2049, 0.6622], ["Ga", "4a", 0, 0.4413, 0.2583], ["Te", "4a", 0, 0.0449, 0.6501], ["Te", "4a", 0, 0.296, 0.0171], ["Te", "4a", 0, 0.3128, 0.3164], ["Te", "4a", 0, 0.3527, 0.6797], ["Te", "4a", 0, 0.4982, 0.919]]}}, "values": {"volume_Å3_per_atom": 34.54, "density_g_per_cm3": 5.72, "formation_energy_eV_per_atom": -1.522, "band_gap_eV": 1.03, "least_direct_gap_eV": 1.03, "magnetic_order": "none"}, "measured": ["Measured at 153 K: a = 4.441 Å, b = 20.035 Å and c = 14.053 Å (Yin et al., Inorganic Chemistry, 2012; COD 4330899). The relaxed volume is 0.6% smaller. In the measured cell, the relaxed fractional coordinates put every atom within 0.04 Å of its measured place."], "notes_on_the_results": {"notes": ["Relaxed Ba₂YGaTe₅: space group Cmc2_1, 18 atoms in the primitive cell, 34.54 Å³ per atom, 5.72 g/cm³", "Neighbours: Ba1 has 8 Te at 3.40 to 3.94 Å. Ba2 has 7 Te at 3.41 to 3.78 Å [1 more Te at 4.31 Å]. Y has 6 Te at 2.97 to 3.20 Å [YTe₆ octahedron, angles 86 to 95°]. Ga has 4 Te (1 at 2.56, 1 at 2.68 and 2 at 2.70 Å) [GaTe₄ tetrahedron, angles 101 to 116°]. Te1 has 2 Ga at 2.70 Å (110° apart), 1 Y at 3.20 Å and 1 Ba at 3.94 Å. Te2 has 2 Y at 3.01 Å (95° apart) and 3 Ba (2 at 3.46 and 1 at 3.51 Å). Te3 has 1 Ga at 2.68 Å, 2 Y at 3.11 Å and 3 Ba (2 at 3.64 and 1 at 3.78 Å). Te4 has 1 Y at 2.97 Å and 4 Ba (2 at 3.40 and 2 at 3.41 Å). Te5 has 1 Ga at 2.56 Å and 4 Ba (2 at 3.44 and 2 at 3.49 Å). The shortest Y–Ga distance is 3.89 Å.", "Formation energy: −1.522 eV per atom, from bcc Ba (space group Im-3m), hcp Y (space group P6_3/mmc, ferromagnetic in the lowest state that our search found in HSEsol, unlike the real metal), α-Ga (space group Cmce) and trigonal Te (space group P3_121).", "Magnetism: no moments.", "r²SCAN had relaxed the crystal to 36.34 Å³ per atom.", "Band gap (HSEsol): 1.03 eV, direct, at Γ. Spin–orbit coupling, which is left out, may narrow this gap. In our tests on 257 tellurides, pooled over methods from PBE and r²SCAN to hybrids and G₀W₀, it took 0.2 eV off the gap in the median, and up to 0.6. On this structure r²SCAN's gap is 0.74 eV, and direct."]}, "run_times": {"this_calculation": ["r²SCAN single point, 3 runs (18 atoms): from 22 s (20 k-points) to 1.8 min (80 k-points) on 4 vCPUs, summing to 3.4 min.", "r²SCAN single point (18 atoms, 80 k-points): 26 s on 16 vCPUs (AMD EPYC).", "r²SCAN relaxation, 2 runs (18 atoms): 30 s (40 k-points, 7 steps) and 33 s (81 k-points, 2 steps) on 16 vCPUs.", "HSEsol relaxation (18 atoms, 20 k-points, 7 steps): 15 min on 32 vCPUs (AMD EPYC).", "r²SCAN single point with band energies, 2 runs (18 atoms, 80 k-points): 39 s (bands at 16 k-points) and 54 s (bands at 66 k-points) on 16 vCPUs (Intel Xeon).", "HSEsol single point with band energies (18 atoms, 24 k-points, bands at 1 k-point): 3.3 min on 32 vCPUs (AMD EPYC).", "Together these used 11 vCPU-hours."]}}